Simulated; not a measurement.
{"formula": "Ca4CoSn8", "space_group": "Pmm2", "property": "electric field gradients and quadrupole couplings", "method": {"name": "r²SCAN", "program": "dft", "known_error": "In our tests on 74 crystals, 83 quadrupole couplings of various elements lay typically 10% from the measured ones, and within 25% four times in five, though small ones can be far off."}, "notes": ["The gradients are for atoms at rest. Vzz is the tensor's principal value of largest size. A coupling is the size of eQVzz/h, for the isotope's tabulated quadrupole moment Q (Stone, IAEA, INDC(NDS)-0833, 2021). A site's number counts its element's sites in the structure's order.", "Spin–orbit coupling is left out, which can move the gradients at and beside Sn. In our tests it moved some heavy elements' by next to nothing, and Bi's in Bi₂Se₃ by over half.", "The remaining notes are on the crystal's structure and ground state.", "r²SCAN puts the magnetic metals Cr, Fe and Co too low in energy beside many of their compounds, so one that has been made can seem unstable, most of all where that element is among its competing phases."], "caution": "Some of these results are doubtful; see the notes after them.", "structure": {"cell": {"a": 4.522, "b": 4.644, "c": 16.159}, "sites": [["Ca", "1a", 0, 0, 0], ["Ca", "1b", 0, 0.5, 0.4898], ["Ca", "1c", 0.5, 0, 0.1789], ["Ca", "1d", 0.5, 0.5, 0.6942], ["Co", "1a", 0, 0, 0.7994], ["Sn", "1a", 0, 0, 0.3391], ["Sn", "1a", 0, 0, 0.6453], ["Sn", "1b", 0, 0.5, 0.1565], ["Sn", "1b", 0, 0.5, 0.8603], ["Sn", "1c", 0.5, 0, 0.5283], ["Sn", "1c", 0.5, 0, 0.8524], ["Sn", "1d", 0.5, 0.5, 0.0195], ["Sn", "1d", 0.5, 0.5, 0.3228]], "relaxed_in": "r²SCAN", "starting_structure": "a calculated one from the Alexandria database"}, "values": {"sites": {"Ca1": {"Vzz_1e21_V_per_m2": -0.45, "asymmetry": 0.85, "isotope": "43Ca", "quadrupole_coupling_size_MHz": 0.445, "highest_NQR_line_MHz": 0.088}, "Ca2": {"Vzz_1e21_V_per_m2": -0.12, "asymmetry": 0.03, "isotope": "43Ca", "quadrupole_coupling_size_MHz": 0.117, "highest_NQR_line_MHz": 0.025}, "Ca3": {"Vzz_1e21_V_per_m2": 0.66, "asymmetry": 0.19, "isotope": "43Ca", "quadrupole_coupling_size_MHz": 0.652, "highest_NQR_line_MHz": 0.139}, "Ca4": {"Vzz_1e21_V_per_m2": 0.28, "asymmetry": 0.73, "isotope": "43Ca", "quadrupole_coupling_size_MHz": 0.276, "highest_NQR_line_MHz": 0.056}, "Co": {"Vzz_1e21_V_per_m2": -2.59, "asymmetry": 0.36, "Vzz_axis": "along c (towards a neighbouring Sn)", "isotope": "59Co", "quadrupole_coupling_size_MHz": 26.3, "highest_NQR_line_MHz": 5.57}, "Sn1": {"Vzz_1e21_V_per_m2": -5.0, "asymmetry": 0.11}, "Sn2": {"Vzz_1e21_V_per_m2": 9.25, "asymmetry": 0.29}, "Sn3": {"Vzz_1e21_V_per_m2": -20.7, "asymmetry": 0.68}, "Sn4": {"Vzz_1e21_V_per_m2": 24.6, "asymmetry": 0.62}, "Sn5": {"Vzz_1e21_V_per_m2": -16.4, "asymmetry": 0.14}, "Sn6": {"Vzz_1e21_V_per_m2": -28.4, "asymmetry": 0.71}, "Sn7": {"Vzz_1e21_V_per_m2": -15.4, "asymmetry": 0.73}, "Sn8": {"Vzz_1e21_V_per_m2": 4.28, "asymmetry": 0.65}}}, "ground_state": {"method": "r²SCAN", "program": "dft", "energy_above_hull_meV_per_atom": 106, "magnetic_order": "none"}, "notes_on_the_results": {"notes": ["At Co, a coarser mesh of k-points changes the gradient by 7%.", "By Löwdin's projections, Co's d orbitals hold 8.11 electrons, and dxy + dx²−y² − (dxz + dyz)/2 − dz² is −0.10, with z along the axis of Vzz. These counts move charge from anions to cations, so they compare only between sites with like neighbours, and to about 0.03 electron. A positive imbalance makes Vzz more positive, but uneven p orbitals, which aren't counted, often outweigh it.", "At Ca1, Ca2, Ca3, Ca4, Sn1, Sn2, Sn3, Sn4, Sn5, Sn6, Sn7 and Sn8, a coarser mesh of k-points may change the gradient by up to a quarter, or by 0.04 × 10²¹ V/m² where it is small.", "Where the asymmetry is near 1, Vzz's sign and axis say little."]}, "run_times": {"this_property": ["r²SCAN single point with electric field gradients, 2 runs (13 atoms): 34 s (256 k-points) and 44 s (594 k-points) on 16 vCPUs.", "r²SCAN single point (13 atoms, 256 k-points): 35 s on 16 vCPUs (AMD EPYC).", "Together these used 30 vCPU-minutes."]}}